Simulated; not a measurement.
{"title": "Selective deposition: MoCl₅ [molybdenum pentachloride] on a layer of the inhibitor SiMe₂(nOct)(NMe₂) [(dimethylamino)dimethyl(octyl)silane] on bare W(110)", "layer": {"each_molecule_binds_by": "SiMe₂(nOct)(NMe₂) → SiC₁₁H₂₆N* + CH₃*", "molecules_in_the_full_cell": 2, "molecules_per_nm2": 1.3, "note": "The layer is taken as given here, whether or not it would form and last at a process's temperature."}, "notation": "A star marks what is bound to the surface, and an inhibitor's group is written as its formula in square brackets.", "series": [{"series": "Selective deposition: MoCl₅ [molybdenum pentachloride] on a layer of SiMe₂(nOct)(NMe₂) [(dimethylamino)dimethyl(octyl)silane] on each surface", "what_changes": "the surface"}, {"series": "Selective deposition: each precursor on a layer of SiMe₂(nOct)(NMe₂) [(dimethylamino)dimethyl(octyl)silane] on bare W(110)", "what_changes": "the precursor"}, {"series": "Selective deposition: MoCl₅ [molybdenum pentachloride] on a layer of each inhibitor on bare W(110)", "what_changes": "the inhibitor"}], "method": {"slab": "The slab was cut from the bulk crystal, with 4 atomic layers. The lowest 2 are held at the bulk's places. Its pattern was then repeated in a wider cell. Learned potentials proposed the layer's packing. For this record DFT relaxed all but the 42 held atoms of the slab's 170 (W₈₄Si₂C₂₄H₅₈N₂), in a periodic cell of 12.94 by 12.94 Å at 118° (1.48 nm²) that is 30 Å high. Those atoms and that height are the full layer's.", "dft": "Plane-wave PAW DFT, with a cutoff of 510 eV (around which the plane waves fade out), a 2×2 mesh of k-points shifted from Γ by 0.5 and 0.5 of a step, Gaussian smearing of 0.2 eV and a dipole correction. Each gas is one molecule in a box, at the same cutoff. Structures were converged on r²SCAN+rVV10's own forces, to 0.05 eV/Å, or at worst 0.1, unless a doubt says otherwise, by our optimiser, in which a learned potential only chooses the next point. Each energy is then a single point with a search for lower electronic states, magnetic ones included. The values in optB88-vdW and rev-vdW-DF2 are such single points on r²SCAN+rVV10's structures, and not those methods' own minima or saddles.", "search": "The structures were proposed by the potential PET-MAD (PET-MAD-S 1.6, learned from r²SCAN without spin), with D3(BJ) added. For binding, the whole precursor was dropped on the layer from up to 32 starts, and the lowest were briefly annealed with the layer. A reaction's own start counts as bound too, unless the potential's way in to it has a hump that would hinder it. A lower start behind such a hump is noted, or listed as a reaction if it binds by over 1.8 eV. Each search's energies count from the lowest, in DFT, of a few forms of the layer alone, among them any lower one that it had itself made. These reactions were searched, unless a note says otherwise: the sort that is fastest on the clean face and up to two others, at the roomiest places that the layer leaves, and the likeliest of a few sorts of attack on the inhibitor. For each, the precursor was lowered into the layer from up to 32 starts, held with its bonds half made, and annealed. The lowest structures were climbed to saddles, or scanned along those bonds. Where the top was low, the precursor was also drawn back out by stages, to look for a higher point on its way in. DFT then converged the best path's top and its products, but didn't follow the path between them. A saddle has a negative curvature in DFT along the reacting bonds, and may have soft unstable motions besides. Where none was reached, the top is a structure that springs held, without the springs' energy, which can lie above or below the true saddle. Where the way in has a top too, the values are for the one whose free energy at 500 K is estimated to be higher, and each rate takes whichever is higher by its own method and temperature. A second learned potential also annealed some of the best structures, and its structure is used where DFT found that clearly lower. A lower pose or path, or another reaction altogether, may exist.", "warnings": "The optimiser's points go through the program's interface for dynamics, which can warn of a trajectory's energy whenever the search jumps to an unrelated structure. A real change of electronic state at a given structure shows against its single point, and is then listed as a doubt.", "states": "All of these are r²SCAN+rVV10's, unless a key names another method. An atom's number is its place in the cell, and a bonded neighbour is any atom within about 1.3 times the sum of the covalent radii, which at a saddle can be a mere contact. Energies count from the surface before the step, with any arriving gas far away. Atoms' moments are Hirshfeld's. The dipole is the whole cell's, and is positive where its positive end is on top. The room above a site is the mean distance to the inhibitors' nearest heavy atom from points 1.5, 3 and 4.5 Å above it, each counted up to 6 Å. Positions are those of the precursor and the atoms that hold it, with the vacuum along +z.", "rates": "Rates are by transition-state theory, from each named method's energies on r²SCAN+rVV10's structures, with a value for each temperature. The spread is the range of the methods' logarithms. rev-vdW-DF2 and optB88-vdW are close kin, so their agreement shows little. Gases are ideal, with their translation, rigid rotation, symmetry number and spin. Vibrations from the clean face are r²SCAN+rVV10's harmonic ones for the same sort of state without the inhibitor, so they leave out any entropy that crowding takes. Estimated vibrations come from a rule of ours, which turns a gas's rigid motions into soft vibrations and is fitted to calculated ones, so their prefactors are only typical ones. On 919 calculated states, most of them outside that fit, it misses the free energy's thermal part by 12% on average (about 13-fold in a rate at 280 °C), and by far more with bulky ligands, so it's shifted to match a like calculated state where there is one. Every site is taken to cover 0.2 nm², to match the calculated one, to ignore its neighbours and to trap each molecule that strikes it while it's empty. Desorption follows from that by detailed balance. “At once” marks a constant over kT/h, about 10¹³ s⁻¹, where this theory fails and no spread is given. A reaction's rate is how fast an unreacted site is converted for good, if that were its only reaction. A product can fall back until its by-product leaves, or until a further step uses it up, which is assumed to take a second. Only the time that a site spends unreacted is counted, so a rate can exceed that step's. The rate includes the wait for a molecule, so it can't exceed the collisions, and methods that all reach that limit may still differ on the barrier. Tunnelling, other conformers and a weakly bound molecule's free gliding are left out, so the spread isn't the whole error. These are single steps on an ideal face, and not rates of growth."}, "known_errors": ["This method's transition states missed our check against measurements: r²SCAN+rVV10 put 18 of 19, mostly of small molecules on silicon and metals, lower against the gas than experiments do, and was off by 0.38 eV on average (76% of their mean size, or 3.7 decades in a rate at 250 °C), and rev-vdW-DF2 by 0.30 eV (59%). A second check judged r²SCAN+rVV10's mean errors by pass marks that we fixed beforehand. Its measurements are mostly of small molecules, and its desorptions mostly of weakly bound ones, near 200 K. The 55 free-energy barriers to desorption from metals were 22% off, mostly too high, which passes, but is no better than guessing one value for all (rev-vdW-DF2 was 30% off, mostly too low, and misses). Without Au and Ag r²SCAN+rVV10's error is 32%, which would miss. The 31 on bare oxides and graphite were 18% off, which passes (rev-vdW-DF2 was 29% off, and misses). The 20 prefactors of desorption were 1.5 decades off, mostly too high, which only just passes, but is no better than guessing one value for all. The 16 free-energy barriers to a first reaction on metals were 26% off, mostly too low, which misses (rev-vdW-DF2 was 26% off, mostly too low, and misses). The 14 free-energy barriers to a layer's decomposition on metals were 51% off, mostly too high, which misses, and is no better than guessing one value for all (rev-vdW-DF2 was 50% off, and misses). The worst was four times too high, in a perfect layer that left its fragments no free site, and 3 more layers gave no value. The 10 chances that a precursor reacts at a collision were 4.2 decades off, too high in 8, which misses, and is no better than guessing one value for all (rev-vdW-DF2 was 4.0 decades off, too high in 8, and misses). About half of those references are our estimates from the dose that saturates a face, whereas the calculation is for its best site. The 12 chances that H₂ or CH₄ reacts at a collision with a metal were 1.6 decades off, too high in 12, which passes (rev-vdW-DF2 was 1.0 decades off, too high in 10, and passes). The 43 full layers' densities were 27% off, which misses. On metals the outcome was right for 42 of 43 molecules that react on heating, and 18 of 27 that leave whole, which misses. Another 5 of its slowest cases hadn't ended. No rate was checked for a precursor of Mo, Ru or Hf, on a native oxide, or for any precursor on a layer.", "The layer is one packing in a small periodic cell, on an ideal slab, and a missing molecule repeats in every cell. A real layer has a range of gaps, and boundaries and dirt, and can spread aside to make room. A co-reactant can also change it, as by hydrolysing a silane's remaining ligands. So these numbers don't say whether a real film grows. No barrier in a layer has been checked against a measurement.", "Forty cases on layers were searched again, from another seed and with twice the effort. In r²SCAN+rVV10, 76 bound states moved by 0.06 eV on average (5% of the binding), and three were lower by 0.2 to 0.9 eV. 126 reactions' tops moved by 0.15 eV (13% of their mean distance from the gas's level): 12 were lower by 0.2 to 1.3 eV, and 14 higher by 0.2 to 1.0. So the fastest rate at 250 °C moved over a hundredfold on 17 of 75 faces. Both searches share their potentials and their rules for sites, and can miss the same path.", "Outside the rates, energies are electronic ones, extrapolated to no smearing, with no zero-point, thermal or entropy terms and no spin–orbit coupling. They hold for this slab and coverage, and the slab's size wasn't varied for this case.", "These are calculated steps on ideal slabs, and no forecast of whether or where a film grows, even where the methods agree. A rule that we built on such steps called 22 of 50 published cases of selective deposition rightly (44%), where always saying “no selectivity” gets 25."], "on_the_full_layer": {"the_layer_alone": {"room_above_the_roomiest_site_Å": 2.5, "work_function_eV": 3.19, "dipole_e_Å": 1.52}, "binding": {"doubts": ["Some of these results are doubtful; see the notes after them."], "value": {"quantity": "adsorption energy of the whole precursor, which is negative where it binds", "eV": {"r²SCAN+rVV10": -5.96, "optB88-vdW": -5.34, "rev-vdW-DF2": -5.38}, "agreement": "The slab's 3 methods with dispersion agree on the sign, and span 0.62 eV, or 10% of r²SCAN+rVV10's value."}, "held_by": "bonding of its Mo to the face's W and bonding of its Cl to the face's W", "shortest_distances_Å": {"its Cl to the face's W": 2.51, "its Mo to the face's W": 2.52}, "height_of_its_Mo_above_the_undisturbed_layer's_highest_heavy_atom_Å": -5.1, "bader_charge_of_the_bound_molecule_e": -1.98, "notes_on_the_results": {"doubts": ["The search moved inhibitors by up to 2.4 Å across the face, and the energies include that. No barrier to those moves was calculated, so the layer may block more than this shows."]}}, "reactions": [{"sort": "scission of its Mo–Cl bond", "equation": "MoCl₅ → MoCl₄* + Cl*", "outcome": "Its products didn't keep their bonds as DFT relaxed them."}], "not_searched": ["No further reaction was searched, since in the learned potential the precursor reacts freely with the face itself."], "note_on_the_rates": "The bound precursor hardly leaves at these temperatures, so its metal is taken up however slowly it then reacts.", "rates": {"celsius": [250, 400, 550], "gas_pressure_Pa": 10, "log10_collisions_with_a_site_per_second": [4.1, 4.1, 4.0], "the_whole_molecule": {"vibrations": "estimated", "entropy_of_adsorption_J_per_mol_K_at_400_C_and_1_bar": -207, "desorption": {"log10_prefactor_per_second_at_400_C": 18.7, "arrhenius_activation_energy_eV_at_400_C": {"r²SCAN+rVV10": 5.88, "rev-vdW-DF2": 5.3, "optB88-vdW": 5.26}, "log10_rate_constant_per_second": {"r²SCAN+rVV10": [-38.0, -25.4, -17.4], "rev-vdW-DF2": [-32.4, -21.0, -13.8], "optB88-vdW": [-32.0, -20.7, -13.6], "spread": [6.0, 4.7, 3.8]}}, "log10_share_of_sites_taken_if_it_did_not_react": {"r²SCAN+rVV10": [0.0, 0.0, 0.0], "rev-vdW-DF2": [0.0, 0.0, 0.0], "optB88-vdW": [0.0, 0.0, 0.0], "spread": [0.0, 0.0, 0.0]}}}, "notes_on_the_results": {"doubts": ["No reaction with lasting products was found, which doesn't show that there is none."]}}, "on_the_layer_with_one_molecule_missing": {"the_layer_alone": {"room_above_the_roomiest_site_Å": 4.2, "work_function_eV": 3.59, "dipole_e_Å": 1.19}, "binding": {"doubts": ["Some of these results are doubtful; see the notes after them."], "value": {"quantity": "adsorption energy of the whole precursor, which is negative where it binds", "eV": {"r²SCAN+rVV10": -6.85, "optB88-vdW": -6.39, "rev-vdW-DF2": -6.33}, "agreement": "The slab's 3 methods with dispersion agree on the sign, and span 0.52 eV, or 8% of r²SCAN+rVV10's value."}, "held_by": "bonding of its Mo to the face's W and bonding of its Cl to the face's W", "shortest_distances_Å": {"its Cl to the face's W": 2.41, "its Mo to the face's W": 2.65}, "height_of_its_Mo_above_the_undisturbed_layer's_highest_heavy_atom_Å": -1.6, "bader_charge_of_the_bound_molecule_e": -1.82, "notes_on_the_results": {"doubts": ["The search moved inhibitors by up to 1.7 Å across the face, and the energies include that. No barrier to those moves was calculated, so the layer may block more than this shows."]}}, "reactions": [{"sort": "scission of its Mo–Cl bond", "equation": "MoCl₅ → MoCl₄* + Cl*, where the product has changes beyond this equation (2 more Cl parted from the Mo)"}, {"sort": "the reaction of a pose as DFT relaxed it", "equation": "MoCl₅ → its products* (Mo–Cl parted)", "outcome": "A pose that the learned potential had reached from the gas, with springs keeping the precursor whole, reacted as DFT relaxed it. No barrier before that pose was searched for.", "doubts": ["Some of these results are doubtful; see the notes after them."], "values": [{"quantity": "reaction energy with all the products on the surface, from the layer and the gas apart", "eV": {"r²SCAN+rVV10": -6.64, "optB88-vdW": -6.18, "rev-vdW-DF2": -6.17}, "agreement": "The slab's 3 methods with dispersion agree on the sign, and span 0.47 eV, or 7% of r²SCAN+rVV10's value."}], "states": [{"state": "the products on the surface", "energy_eV": -6.64, "height_of_its_Mo_above_the_undisturbed_layer's_highest_heavy_atom_Å": -1.6, "bonded_neighbours_Å": {"Mo128": "Cl133 2.41, Cl129 2.44, Cl132 2.46, Cl130 2.70, Cl131 2.73, W72 2.69, W68 2.69, W67 3.03, W73 3.05"}, "bader_charges_e": {"Mo128": 1.06}, "moments_muB": {"cell": 0.52, "Mo128": 0.62}, "work_function_eV": 4.52, "dipole_e_Å": 0.44}], "notes_on_the_results": {"doubts": ["The search moved inhibitors by up to 1.7 Å across the face, and the energies include that. No barrier to those moves was calculated, so the layer may block more than this shows."]}}], "not_searched": ["No further reaction was searched, since in the learned potential the precursor reacts freely with the face itself."], "note_on_the_rates": "The bound precursor hardly leaves at these temperatures, so its metal is taken up however slowly it then reacts.", "rates": {"celsius": [250, 400, 550], "gas_pressure_Pa": 10, "log10_collisions_with_a_site_per_second": [4.1, 4.1, 4.0], "the_whole_molecule": {"vibrations": "estimated", "entropy_of_adsorption_J_per_mol_K_at_400_C_and_1_bar": -207, "desorption": {"log10_prefactor_per_second_at_400_C": 18.7, "arrhenius_activation_energy_eV_at_400_C": {"r²SCAN+rVV10": 6.77, "rev-vdW-DF2": 6.25, "optB88-vdW": 6.31}, "log10_rate_constant_per_second": {"r²SCAN+rVV10": [-46.5, -32.0, -22.8], "rev-vdW-DF2": [-41.6, -28.1, -19.6], "optB88-vdW": [-42.2, -28.6, -20.0], "spread": [4.9, 3.9, 3.2]}}, "log10_share_of_sites_taken_if_it_did_not_react": {"r²SCAN+rVV10": [0.0, 0.0, 0.0], "rev-vdW-DF2": [0.0, 0.0, 0.0], "optB88-vdW": [0.0, 0.0, 0.0], "spread": [0.0, 0.0, 0.0]}}, "reactions": [{"equation": "MoCl₅ → MoCl₄* + Cl*, where the product has changes beyond this equation (2 more Cl parted from the Mo)"}, {"equation": "MoCl₅ → its products* (Mo–Cl parted)", "note": "No barrier was found on the path to its product. By r²SCAN+rVV10 at 250 °C its product mostly falls back, so its rate rests on the assumed further step, and would be higher if that is quicker.", "vibrations": "estimated", "log10_rate_per_site_per_second_if_it_were_the_only_reaction": {"r²SCAN+rVV10": [-1.5, -1.0, -0.6], "rev-vdW-DF2": [-1.2, -0.7, -0.4], "optB88-vdW": [-1.7, -1.1, -0.7], "spread": [0.5, 0.4, 0.3]}}]}}, "run_times": ["annealing of the layer with the learned potential PET-MAD and D3(BJ), 2 runs (127 to 170 atoms): 234 to 815 s each on 16 vCPUs (AMD EPYC).", "search for the precursor's poses on the layer with the learned potential PET-MAD and D3(BJ), 2 runs (133 to 176 atoms): 696 to 965 s each on 16 vCPUs (AMD EPYC).", "search for the precursor's reaction in the layer with the learned potential PET-MAD and D3(BJ), 2 runs (133 to 176 atoms): 2,516 to 5,015 s each on 16 vCPUs (AMD EPYC, Intel Xeon).", "r²SCAN+rVV10 relaxation of a molecule in the DFT code, with the learned potential PET-MAD choosing the steps (6 atoms): 102 s on 8 vCPUs (AMD EPYC).", "r²SCAN+rVV10 single point of a molecule in the DFT code, with a search for lower electronic states (6 atoms): 49 s on 8 vCPUs (AMD EPYC).", "r²SCAN+rVV10 relaxation, with the learned potential PET-MAD choosing the steps, 6 runs (133 to 176 atoms): 414 to 1,349 s each on 32 vCPUs (AMD EPYC, Intel Xeon).", "anneals by molecular dynamics, and relaxations with a learned potential, and not DFT, 3 runs (133 to 176 atoms): 135 to 192 s each on one shared H100.", "r²SCAN+rVV10 relaxation, with the learned potential PET-MAD choosing the steps, 4 runs (127 to 170 atoms): 69 to 215 s each on 16 vCPUs (AMD EPYC, Intel Xeon).", "r²SCAN+rVV10 single point, with a search for lower electronic states, 2 runs (127 to 170 atoms): 1,095 to 1,373 s each on 16 vCPUs (AMD EPYC, Intel Xeon).", "r²SCAN+rVV10 single point, with a search for lower electronic states, 5 runs (133 to 176 atoms): 434 to 758 s each on 32 vCPUs (AMD EPYC, Intel Xeon).", "rev-vdW-DF2 single point, with a search for lower electronic states, 3 runs (127 to 170 atoms): 352 to 1,419 s each on 16 vCPUs (AMD EPYC, Intel Xeon).", "optB88-vdW single point, with a search for lower electronic states, 3 runs (127 to 170 atoms): 682 to 1,302 s each on 16 vCPUs (Intel Xeon).", "rev-vdW-DF2 single point of a molecule in the DFT code, with a search for lower electronic states (6 atoms): 35 s on 8 vCPUs (AMD EPYC).", "optB88-vdW single point of a molecule in the DFT code, with a search for lower electronic states (6 atoms): 52 s on 8 vCPUs (AMD EPYC).", "rev-vdW-DF2 single point, with a search for lower electronic states, 4 runs (133 to 176 atoms): 261 to 1,059 s each on 32 vCPUs (AMD EPYC, Intel Xeon).", "optB88-vdW single point, with a search for lower electronic states, 4 runs (133 to 176 atoms): 427 to 860 s each on 32 vCPUs (AMD EPYC, Intel Xeon).", "r²SCAN+rVV10 search for a saddle in the DFT code, with the learned potential PET-MAD choosing the steps (133 atoms): 3,401 s on 32 vCPUs (Intel Xeon)."]}